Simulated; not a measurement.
{"formula": "GaP0.375As0.625", "space_group": "P6_3mc", "property": "random alloy", "of": {"alloy": "GaP1-xAsx", "x": 0.625}, "method": {"name": "r²SCAN on a special quasirandom cell of 112 atoms, at 0 K and without the entropy of mixing; the gap is HSE06's without spin–orbit coupling, self-consistent on one k-point, plus what a dense mesh adds in the end members, and with degenerate band edges averaged", "program": "The DFT code, and icet 4.0 for the arrangement", "known_error": "In our tests on 14 alloys of tetrahedral semiconductors, the gap (with spin–orbit coupling, where that was calculated) was on average 0.2 eV narrower than the measured one (mostly at low temperature); outside the nitrides the bowing was on average 0.1 eV off, and usually too small; and six alloys' interaction parameters lay on average 0.03 eV from those fitted to phase diagrams, usually above."}, "notes": ["A point with no name holds a band edge of an end member, and in the alloy may lie on a valley's slope.", "The distances are means over each shared site's 4 nearest atoms.", "Coordinates of k are in the reciprocal axes of the conventional cell."], "values": {"band_gap_eV": 1.68, "band_gap_with_spin_orbit_eV": 1.6, "gap_type": "direct", "valence_top_at": "Γ", "conduction_bottom_at": "Γ", "gaps_to_the_conduction_edge_at_other_points_eV": {"near k = (0.45, 0, 0.33)": 1.89, "M": 2.01}, "end_members_gaps_in_this_structure_eV": {"GaP": 2.17, "GaAs": 1.35}, "mixing_energy_meV_per_atom": 5.6, "interaction_parameter_eV_per_shared_site": 0.048, "formation_energy_eV_per_atom": -0.464, "density_g_per_cm3": 4.89, "volume_Å3_per_atom": 21.77, "volume_above_vegards_law_percent": -0.1, "mean_nearest_neighbour_distances_Å": {"Ga–P": 2.38, "Ga–As": 2.44}}, "structure": {"cell": {"a": 3.935, "c": 6.491}, "sites": [["Ga", "2b", "1/3", "2/3", 0], [{"P": 0.375, "As": 0.625}, "2b", "1/3", "2/3", 0.3738]], "relaxed_in": "r²SCAN", "starting_structure": "one between the relaxed GaP and GaAs, both begun in the structure of GaP, which is a calculated one from the Open Quantum Materials Database"}, "ground_state": {"method": "r²SCAN", "program": "dft", "energy_above_hull_meV_per_atom": 16}, "notes_on_the_results": {"notes": ["The gap with spin–orbit coupling is HSE06's, less the 0.08 eV that the coupling takes from r²SCAN's gap in this cell.", "Among measured and predicted phases the hull is of GaAs (F-43m) and GaP (F-43m), and lies 10 meV per atom below the end members in this structure, from which the mixing energy is taken.", "The structure is the supercell's average, in GaP's symmetry, and the atoms lie up to 0.11 Å from its sites. A learned potential took the relaxation's first steps, and DFT finished it.", "The formation energy is relative to α-Ga, black As (not its usual form) and black P (measured enthalpies usually start from red P or else from white P, which lies higher)."]}, "run_times": {"this_property": ["r²SCAN single point, 2 runs (4 atoms): 3 s (600 k-points) and 4 s (144 k-points, spin-polarised) on 4 vCPUs.", "r²SCAN relaxation (4 atoms, 144 k-points, 4 steps): 3 s on 4 vCPUs (Intel Xeon 6975P-C).", "r²SCAN single point with band energies, 3 runs (4 atoms, 144 k-points): from 8 s (bands at 88 k-points) to 8 s (bands at 15 k-points) on 4 vCPUs, summing to 24 s.", "The learned potential PET-MAD, first guess at the structure, which DFT may not use (4 atoms): 12 s on 4 vCPUs (AMD EPYC).", "r²SCAN single point, 4 runs (4 atoms): from 7 s (144 k-points, spin-polarised) to 15 s (224 k-points) on 4 vCPUs (Intel Xeon), summing to 39 s.", "r²SCAN relaxation (4 atoms, 320 k-points, 4 steps): 7 s on 4 vCPUs (Intel Xeon).", "r²SCAN relaxation (112 atoms, 2×2×2 k-mesh, 4 steps): 2.9 min on 16 vCPUs (Intel Xeon).", "r²SCAN single point with band energies, 4 runs (4 atoms): from 4 s (28 k-points, bands at 3 k-points) to 7 s (320 k-points, bands at 128 k-points) on 4 vCPUs (Intel Xeon), summing to 22 s.", "r²SCAN single point with band energies (112 atoms, 1 k-point, bands at 10 k-points): 2.0 min on 16 vCPUs (Intel Xeon).", "The learned potential PET-MAD, relaxations of the shaken end members, with the choice of their supercell (112 atoms): 56 s on 4 vCPUs (AMD EPYC).", "HSE06 single point with band energies, 4 runs (4 atoms, bands at 3 k-points): from 8 s (28 k-points) to 34 s (196 k-points) on 16 vCPUs, summing to 80 s.", "icet and the learned potential PET-MAD, search for a special quasirandom structure, and its relaxation to start DFT from (112 atoms): 23 s on 4 vCPUs (AMD EPYC).", "r²SCAN+SOC single point with band energies, 2 runs (4 atoms, 28 k-points, bands at 3 k-points): 10 to 14 s each on 4 vCPUs (Intel Xeon).", "r²SCAN+SOC single point with band energies (112 atoms, 1 k-point, bands at 1 k-point): 4.3 min on 16 vCPUs (Intel Xeon).", "HSE06 single point with unfolded bands (112 atoms, 1 k-point, bands at 3 k-points): 41 min on 32 vCPUs (Intel Xeon).", "Together these used 25 vCPU-hours.", "Its runs, timed or not, include those on its pure end members."]}}